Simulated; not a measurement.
{"formula": "Tl5SbSe6", "space_group": "C2/m", "property": "Mössbauer parameters", "of": {"nucleus": "121Sb"}, "method": {"name": "r²SCAN+rVV10", "program": "dft", "known_error": "In our tests its isomer shifts missed 16 measured ones by 0.5 mm/s on average, and its quadrupole couplings missed 83 measured ones of various elements, three of them Sb's, by 10% in the median."}, "notes": ["The parameters are for atoms at rest. Velocities are for the γ ray of 37.13 keV. The coupling is eQVzz, for the ground level's tabulated quadrupole moment Q of −543 mb (Stone, IAEA, INDC(NDS)-0833, 2021).", "The isomer shift is against InSb, from the density at the nucleus by a straight line that is fitted to the measured shifts of 16 sites. In our tests that line put InSb itself at +0.47 mm/s, and not at zero. How well it ranks similar crystals hasn't been tested.", "Spin–orbit coupling is left out, which can move the gradients at and beside Tl and Sb. In our tests it moved some heavy elements' by next to nothing, and Bi's in Bi₂Se₃ by over half."], "caution": "Some of these results are doubtful; see the notes after them.", "structure": {"cell": {"a": 7.19, "b": 12.465, "c": 7.76, "beta": 108.12}, "sites": [["Tl", "2a", 0, 0, 0], ["Tl", "4g", 0, 0.3327, 0], ["Tl", "4h", 0, 0.1664, 0.5], ["Sb", "2d", 0, 0.5, 0.5], ["Se", "4i", 0.2423, 0, 0.7194], ["Se", "8j", 0.2386, 0.3343, 0.7191]], "relaxed_in": "r²SCAN+rVV10", "starting_structure": "a calculated one from the Alexandria database"}, "values": {"sites": {"Sb": {"isomer_shift_mm_per_s": -7.37, "quadrupole_coupling_mm_per_s": -0.67, "Vzz_1e21_V_per_m2": 1.53, "asymmetry": 0.03, "Vzz_axis": "at 51° to its shortest bond (to Se)"}}}, "ground_state": {"method": "r²SCAN+rVV10", "program": "dft", "energy_above_hull_meV_per_atom": 30, "magnetic_order": "none"}, "notes_on_the_results": {"notes": ["At Sb, a coarser mesh of k-points changes the quadrupole coupling by 0.05 mm/s.", "By Löwdin's projections, Sb's valence shell holds 1.91 s and 2.42 p electrons, of which the p orbital along the axis of Vzz holds 0.80 electrons, and the two across it 0.81 each on average. These counts move charge from anions to cations, so they compare only between sites with like neighbours, and to about 0.03 electron. In our tests an imbalance of under 0.2 electron followed the gradient poorly. In a few test crystals an s electron was worth about −19 mm/s of shift, and a p electron +1."]}, "run_times": {"this_property": ["r²SCAN+rVV10 single point with electric field gradients, 2 runs (12 atoms): 29 s (294 k-points) and 40 s (648 k-points) on 16 vCPUs (Intel Xeon).", "r²SCAN+rVV10 single point (12 atoms, 294 k-points): 37 s on 16 vCPUs (Intel Xeon).", "Together these used 28 vCPU-minutes."]}}